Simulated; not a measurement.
{"formula": "ZnGe2F6", "space_group": "C2/c", "property": "electric field gradients and quadrupole couplings", "method": {"name": "r²SCAN+rVV10", "program": "dft", "known_error": "In our tests on 74 crystals, 83 quadrupole couplings of various elements lay typically 10% from the measured ones, and within 25% four times in five, though small ones can be far off."}, "notes": ["The gradients are for atoms at rest. Vzz is the tensor's principal value of largest size. A coupling is the size of eQVzz/h, for the isotope's tabulated quadrupole moment Q (Stone, IAEA, INDC(NDS)-0833, 2021). A site's number counts its element's sites in the structure's order.", "The remaining notes are on the crystal's structure and ground state.", "The gap of a halide in r²SCAN+rVV10 is typically 25 to 35% too narrow, by our tests."], "caution": "Some of these results are doubtful; see the notes after them.", "values": {"sites": {"Zn": {"Vzz_1e21_V_per_m2": 3.1, "asymmetry": 0.89, "Vzz_axis": "towards a neighbouring F", "isotope": "67Zn", "quadrupole_coupling_size_MHz": 9.16, "highest_NQR_line_MHz": 2.47}, "Ge": {"Vzz_1e21_V_per_m2": -21.2, "asymmetry": 0.39, "isotope": "73Ge", "quadrupole_coupling_size_MHz": 100, "highest_NQR_line_MHz": 16.5}, "F1": {"Vzz_1e21_V_per_m2": 8.58, "asymmetry": 0.7}, "F2": {"Vzz_1e21_V_per_m2": 8.68, "asymmetry": 0.83}, "F3": {"Vzz_1e21_V_per_m2": 11.5, "asymmetry": 0.1}}}, "structure": {"cell": {"a": 10.577, "b": 12.151, "c": 5.927, "beta": 126.97}, "sites": [["Zn", "4e", 0, 0.054, 0.25], ["Ge", "8f", 0.1818, 0.3806, 0.1847], ["F", "8f", 0.1039, 0.0698, 0.6863], ["F", "8f", 0.1856, 0.1489, 0.4117], ["F", "8f", 0.1494, 0.5157, 0.2664]], "relaxed_in": "r²SCAN+rVV10", "starting_structure": "a calculated one from the Alexandria database"}, "ground_state": {"method": "r²SCAN+rVV10", "program": "dft", "energy_above_hull_meV_per_atom": 120, "magnetic_order": "none"}, "notes_on_the_results": {"notes": ["Where the asymmetry is near 1, Vzz's sign and axis say little.", "The remaining notes are on the crystal's structure and ground state.", "The crystal's relaxation moved far from the starting structure."]}, "run_times": {"this_property": ["r²SCAN+rVV10 single point with electric field gradients (18 atoms, 135 k-points): 13 s on 16 vCPUs (AMD EPYC)."]}}